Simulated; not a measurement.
{"formula": "La12Ni5In", "space_group": "Immm", "property": "electric field gradients and quadrupole couplings", "method": {"name": "r²SCAN", "program": "our DFT code", "known_error": "In our tests on 74 crystals, 83 quadrupole couplings of various elements lay typically 10% from the measured ones, and within 25% four times in five, though small ones can be far off."}, "notes": ["The gradients are for atoms at rest. Vzz is the tensor's principal value of largest size. A coupling is the size of eQVzz/h, for the isotope's tabulated quadrupole moment Q (Stone, IAEA, INDC(NDS)-0833, 2021). A site's number counts its element's sites in the structure's order.", "Spin–orbit coupling is left out, which can move the gradients at and beside In. In our tests it moved some heavy elements' by next to nothing, and Bi's in Bi₂Se₃ by over half."], "caution": "Some of these results are doubtful; see the notes after them.", "values": {"sites": {"La1": {"Vzz_1e21_V_per_m2": -9.15, "asymmetry": 0.37, "isotope": "139La", "quadrupole_coupling_size_MHz": 45.6, "highest_NQR_line_MHz": 9.63}, "La2": {"Vzz_1e21_V_per_m2": -4.22, "asymmetry": 0.3, "isotope": "139La", "quadrupole_coupling_size_MHz": 21.0, "highest_NQR_line_MHz": 4.47}, "La3": {"Vzz_1e21_V_per_m2": -3.74, "asymmetry": 0.8, "isotope": "139La", "quadrupole_coupling_size_MHz": 18.6, "highest_NQR_line_MHz": 3.72}, "Ni1": {"Vzz_1e21_V_per_m2": -9.84, "asymmetry": 0.06, "isotope": "61Ni", "quadrupole_coupling_size_MHz": 38.5, "highest_NQR_line_MHz": 19.3}, "Ni2": {"Vzz_1e21_V_per_m2": 6.11, "asymmetry": 0.58, "isotope": "61Ni", "quadrupole_coupling_size_MHz": 24.0, "highest_NQR_line_MHz": 12.6}, "Ni3": {"Vzz_1e21_V_per_m2": 5.9, "asymmetry": 0.78, "isotope": "61Ni", "quadrupole_coupling_size_MHz": 23.1, "highest_NQR_line_MHz": 12.7}, "In": {"Vzz_1e21_V_per_m2": 3.01, "asymmetry": 0.18, "Vzz_axis": "along c", "isotope": "115In", "quadrupole_coupling_size_MHz": 56.2, "highest_NQR_line_MHz": 9.34}}}, "structure": {"cell": {"a": 9.803, "b": 10.108, "c": 10.547}, "sites": [["La", "8l", 0, 0.1858, 0.1964], ["La", "8m", 0.3122, 0, 0.3272], ["La", "8n", 0.3093, 0.1778, 0], ["Ni", "2a", 0, 0, 0], ["Ni", "4g", 0, 0.3671, 0], ["Ni", "4j", 0.5, 0, 0.1275], ["In", "2c", 0.5, 0.5, 0]], "relaxed_in": "r²SCAN", "starting_structure": "a calculated one from the Alexandria database"}, "ground_state": {"method": "r²SCAN", "program": "our DFT code", "energy_above_hull_meV_per_atom": 0, "magnetic_order": "none"}, "notes_on_the_results": {"notes": ["By Löwdin's projections, In's p orbital along the axis of Vzz holds 0.79 electrons, and the two across it 0.85 each on average. These counts move charge from anions to cations, so they compare only between sites with like neighbours, and to about 0.03 electron. In our tests an imbalance of under 0.2 electron followed the gradient poorly.", "The gradient at Ni1, Ni2 and Ni3 is less sure than the known error says. In our repeats of gradients over 0.3 × 10²¹ V/m² that passed our other checks, our DFT code's and VASP's sizes differed by over a quarter at 17 of 48 sites of Ni and 12 of 44 of Ir, against 4% of all others.", "At La1, La2, La3, Ni1, Ni2 and Ni3, a coarser mesh of k-points may change the gradient by up to a quarter, or by 0.04 × 10²¹ V/m² where it is small."]}, "run_times": {"this_property": ["Our DFT code, r²SCAN single point with electric field gradients, 2 runs (18 atoms): 17 s (192 k-points) and 32 s (384 k-points) on 16 vCPUs (AMD EPYC).", "Our DFT code, r²SCAN single point (18 atoms, 192 k-points): 23 s on 16 vCPUs (AMD EPYC).", "Together these used 19 vCPU-minutes."]}}